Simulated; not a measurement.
{"formula": "Ti2FeNiIr2Ga2", "space_group": "P-4m2", "property": "plasma frequency and Fermi velocity", "method": {"name": "r²SCAN", "program": "The DFT code and BoltzTraP2 26.3.1", "known_error": "In our tests on 28 metals, its plasma frequencies missed the measured ones by 13% in the median and were mostly too high, most of all in the magnets Fe and FeSn, at 1.7 and 2.6 times the measured."}, "notes": ["BoltzTraP2 interpolated the bands from 100 irreducible k-points. The sums over the Fermi surface are at 300 K, without spin–orbit coupling. The plasma frequency is Drude's, unscreened. All electrons are taken to have one mean free path λ, which isn't calculated. Correlations that make electrons heavier are left out.", "These are the figures of the magnetic order that is given, and can change much with that order.", "The remaining notes are on the crystal's structure and ground state.", "r²SCAN puts the magnetic metals Cr, Fe and Co too low in energy beside many of their compounds, so one that has been made can seem unstable, most of all where that element is among its competing phases.", "r²SCAN can give a metal moments that are too large, or that the real one lacks, and can choose the wrong order."], "structure": {"cell": {"a": 4.278, "c": 5.915}, "sites": [["Ti", "2g", 0, 0.5, 0.2466], ["Fe", "1a", 0, 0, 0], ["Ni", "1c", 0.5, 0.5, 0.5], ["Ir", "1b", 0.5, 0.5, 0], ["Ir", "1d", 0, 0, 0.5], ["Ga", "2g", 0, 0.5, 0.7501]], "relaxed_in": "r²SCAN", "starting_structure": "a calculated one from the Open Quantum Materials Database"}, "values": {"plasma_frequency_eV": 3.59, "rms_fermi_velocity_1e5_m_per_s": 3.87, "resistivity_times_mean_free_path_1e-16_ohm_m2": 15.3, "lowest_plasma_frequency_eV": 2.64, "highest_plasma_frequency_eV": 3.98, "resistivity_times_mean_free_path_along_best_axis_1e-16_ohm_m2": 13.0, "resistivity_times_mean_free_path_along_worst_axis_1e-16_ohm_m2": 23.6}, "ground_state": {"method": "r²SCAN", "program": "dft", "energy_above_hull_meV_per_atom": 31, "magnetic_order": "antiferromagnetic"}, "notes_on_the_results": {"notes": ["The plasma frequency is 3.98 eV in the ab plane and 2.64 along c, with a root mean square of 3.59. On their own k-mesh, these sums have 0.44 states per eV and atom at the Fermi level.", "The resistivity times λ is 13.0 × 10⁻¹⁶ Ω m² in the ab plane and 23.6 along c, with a harmonic mean of 15.3."]}, "run_times": {"this_property": ["r²SCAN single point with band energies, 3 runs (16 atoms, 432 k-points, spin-polarised): from 50 s (bands at 46 k-points) to 2.0 min (bands at 320 k-points) on 16 vCPUs (AMD EPYC), summing to 3.8 min.", "BoltzTraP2, band interpolation and Boltzmann transport, 2 runs (16 atoms, 14 bands): 5 s (100 irreducible k-points) and 6 s (46 irreducible k-points) on 4 vCPUs (AMD EPYC).", "Together these used 61 vCPU-minutes."]}}